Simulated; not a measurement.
{"formula": "Al(OH)3", "space_group": "P2_1/c", "property": "refractive index and optical absorption", "method": {"name": "r²SCAN+rVV10 by independent particles, moved to HSE06's gap, without excitons, local fields, phonons or spin–orbit coupling", "program": "dft", "known_error": "In our tests on 54 crystals with direct gaps over 1.2 eV, it missed the refractive index measured below the gap by 3% on average, while Abbe numbers were about a quarter too high, and absorption near the edge was often only half the measured."}, "notes": ["Local fields would lower the index and the absorption most for light polarised perpendicular to its layers. In our tests on four layered semiconductors, that index less the one within the layers was 0.2 to 0.6 too high, so a large birefringence may be half the real one, and a small one many times too small or of the wrong sign.", "The onsets share the error of HSE06's gap. In our tests on 19 crystals other than halides to which it gave over 6 eV, HSE06 missed the measured gap, mostly an edge of absorption, by 0.65 eV on average, and was usually too narrow.", "The remaining notes are on the crystal's structure and ground state.", "A real form can lie above another if it is made at high pressure or temperature. DFT can also misrank two forms, as r²SCAN puts rutile above anatase, and hcp Co above bcc.", "The gap in r²SCAN+rVV10 is typically 20 to 30% too narrow, by our tests."], "values": {"refractive_index_at_long_wavelengths": 1.56, "electronic_permittivity": 2.45, "refractive_index_at_589_nm": 1.57, "refractive_index_at_589_nm_by_polarisation": {"along b": 1.56, "at 15° from a": 1.57, "at 55° from c": 1.59}, "birefringence_at_long_wavelengths": 0.024, "birefringence_at_589_nm": 0.024, "abbe_number": 89, "onset_of_direct_absorption_at_1_per_μm_eV": 7.33, "onset_above_band_gap_eV": 0.13, "onset_of_direct_absorption_at_10_per_μm_eV": 8.08, "direct_absorption_at_589_nm_per_μm": 0, "efficiency_of_an_ideal_solar_cell_0.5_μm_thick_by_direct_absorption_percent": 0.0}, "measured": ["Measured: refractive index 1.59 (gibbsite, at 589 nm).", "Measured: refractive index 1.566 (gibbsite, at 589 nm).", "Measured: refractive index 1.583 (bayerite, at 589 nm, average index).", "Measured: refractive index 1.57 (gibbsite, average index).", "Measured: refractive index 1.577 (gibbsite, at 589 nm, two equal principal indices).", "Measured: refractive index 1.577 (gibbsite, at 589 nm).", "Measured: size of the birefringence 0.021 (gibbsite, at 589 nm).", "Measured: size of the birefringence 0.02 (gibbsite, at 589 nm)."], "structure": {"cell": {"a": 8.594, "b": 5.033, "c": 12.424, "beta": 129.73}, "sites": [["Al", "4e", 0.163, 0.0254, 0.4978], ["Al", "4e", 0.33, 0.5327, 0.4979], ["O", "4e", 0.0929, 0.7177, 0.393], ["O", "4e", 0.1061, 0.6361, 0.1061], ["O", "4e", 0.21, 0.2188, 0.3873], ["O", "4e", 0.2734, 0.152, 0.1047], ["O", "4e", 0.4117, 0.6329, 0.3916], ["O", "4e", 0.4275, 0.6439, 0.1038], ["H", "4e", -0.0036, 0.7209, 0.2908], ["H", "4e", 0.1759, 0.0531, 0.1043], ["H", "4e", 0.2038, 0.611, 0.2072], ["H", "4e", 0.2993, 0.1403, 0.3742], ["H", "4e", 0.4365, 0.6817, 0.8853], ["H", "4e", 0.4857, 0.1593, 0.2941]], "relaxed_in": "r²SCAN+rVV10", "starting_structure": "a measured one from the Crystallography Open Database"}, "ground_state": {"method": "r²SCAN+rVV10", "program": "dft", "energy_above_hull_meV_per_atom": 12, "magnetic_order": "none"}, "notes_on_the_results": {"notes": ["Every transition is moved up by 1.31 eV, which makes the least direct gap 7.26 eV, as in HSE06. The band gap in HSE06 is 7.20 eV, and without phonons nothing is absorbed between the two.", "The transition across r²SCAN+rVV10's least direct gap, at Γ, is allowed: its Kane energy 2|p|²/m is 1.43 eV, as a mean over polarisations. Another strong transition lies only 0.07 eV higher, and isn't counted.", "Some polarisation reaches 1 per μm at 7.28 eV, and at 7.58 eV all of them do, a spread of 0.30 eV. The first polarisation lies along b and the last at 29° from c, 90° apart.", "The remaining notes are on the crystal's structure and ground state.", "The crystal lies 12 meV per atom above another structure of this formula, one from the Materials Project in space group P2_12_12_1."]}, "run_times": {"this_property": ["HSE06 single point with band energies (56 atoms, 18 k-points, bands at 6 k-points): 30 s on 16 vCPUs (AMD EPYC).", "r²SCAN+rVV10 single point with independent-particle optics (56 atoms, 48 k-points, 24-point k-mesh for the optics, 217 bands, k·p interpolation between the k-points): 52 s on 16 vCPUs (AMD EPYC).", "r²SCAN+rVV10 single point with independent-particle optics (56 atoms, 48 k-points, 1 k-point for the optics, 88 empty bands): 24 s on 16 vCPUs (AMD EPYC).", "Together these used 28 vCPU-minutes."]}}